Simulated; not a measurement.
{"formula": "BaLa2VN4", "space_group": "Cmcm", "property": "a calculation that gave no result", "of": {"calculation": "magnetocrystalline anisotropy", "settings": {"functional": "r2SCAN", "self-consistent": false}}, "method": {"name": "magnetocrystalline anisotropy, for the crystal as relaxed in r²SCAN", "program": "dft"}, "caution": "The crystal's structure or ground state is in some doubt; see the notes after the results.", "structure": {"cell": {"a": 3.579, "b": 12.758, "c": 12.47}, "sites": [["Ba", "4c", 0, 0.09, 0.25], ["La", "8f", 0, 0.3697, 0.0411], ["V", "4c", 0, 0.8193, 0.25], ["N", "4a", 0, 0, 0], ["N", "4c", 0, 0.3897, 0.25], ["N", "8f", 0, 0.2592, 0.6328]], "relaxed_in": "r²SCAN", "starting_structure": "a calculated one from the Alexandria database"}, "ground_state": {"method": "r²SCAN", "program": "dft", "energy_above_hull_meV_per_atom": 86, "magnetic_order": "ferromagnetic", "kind_of_order_is_decided_in_this_method": false}, "notes_on_the_results": {"notes": ["The anisotropy is not settled, since the spins' response to spin–orbit coupling could not be solved.", "The remaining notes are on the crystal's structure and ground state.", "The magnetic order is undecided, since the lowest states are too close to rank with confidence. DFT often gives a metal weak moments that the real one lacks, so this one's may not be real."]}, "run_times": {"this_calculation": ["r²SCAN single point with force-theorem magnetic anisotropy, stopped by an error (16 atoms, 225 k-points, spin-polarised): 68 s on 16 vCPUs (AMD EPYC)."]}}